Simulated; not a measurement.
{"formula": "Co6Ni5Pt", "space_group": "Immm", "property": "relaxed structure and formation energy", "method": {"name": "r²SCAN", "program": "dft", "known_error": "On magnetic metals in our tests, it missed measured formation enthalpies by 0.08 eV per atom and volumes by 2% on average. Its competing phases and elements may have used any of our builds. Put on one zero, their energies agreed within 0.13 meV per atom in nine of ten, but about one magnetic run in fifty ended in another state."}, "notes": ["A learned potential took the relaxation's first steps, and DFT finished it. No distortion of lower symmetry was looked for, except any that an order of spins or orbitals brings, so the crystal may be unstable against one.", "The values with spin–orbit coupling rest on a further run, with no atom moved and the spins started along c. All the others leave it out.", "The hull is built from a list of measured and predicted phases of these elements, in the same method. Most of those were relaxed by a learned potential and then loosely by DFT, which in a few left the potential's cell as it was.", "In our tests the cohesive energies of 22 transition metals missed by 0.4 eV per atom on average, and a compound carries its elements' errors in proportion.", "The states at the Fermi level are averaged over about 0.1 eV.", "A label such as Co1 counts that element's sites, in the structure's order.", "The formation energy is relative to ferromagnetic fcc Co (lower in r²SCAN than its usual form), ferromagnetic fcc Ni and fcc Pt.", "Our list of phases has no other structure of this formula, so none was compared.", "r²SCAN puts the magnetic metals Cr, Fe and Co too low in energy beside many of their compounds, so one that has been made can seem unstable, most of all where that element is among its competing phases. In our tests, the formation energies of CoSb, Co₂P, Zr₂Co, HfCo₂, FeGe, FeSi and Cr₃Si lay about 0.1 to 0.2 eV per atom above measured ones, but those of Pt's alloys with Cr or Fe (CrPt₃, FePt, FePt₃ and Fe₃Pt) lay about as far below.", "r²SCAN can give a metal moments that are too large, or that the real one lacks, and can choose the wrong order."], "structure": {"cell": {"a": 3.49, "b": 7.304, "c": 10.462}, "sites": [["Co", "4g", 0, 0.2414, 0], ["Co", "8l", 0, 0.254, 0.3304], ["Ni", "2b", 0, 0.5, 0.5], ["Ni", "4i", 0, 0, 0.1652], ["Ni", "4j", 0.5, 0, 0.3262], ["Pt", "2c", 0.5, 0.5, 0]], "relaxed_in": "r²SCAN", "before_relaxation": {"source": "a calculated one from the Alexandria database", "space_group": "Immm", "cell": {"a": 3.544, "b": 7.287, "c": 10.58}, "sites": [["Co", "4g", 0, 0.2413, 0], ["Co", "8l", 0, 0.254, 0.3305], ["Ni", "2b", 0, 0.5, 0.5], ["Ni", "4i", 0, 0, 0.1651], ["Ni", "4j", 0.5, 0, 0.3273], ["Pt", "2c", 0.5, 0.5, 0]]}}, "values": {"formation_energy_eV_per_atom": -0.032, "energy_above_hull_meV_per_atom": 23, "cohesive_energy_eV_per_atom": 4.81, "band_gap_eV": 0.0, "states_at_fermi_level_per_eV_per_atom": 0.66, "unenhanced_sommerfeld_coefficient_mJ_per_K2_per_mol_of_atoms": 1.56, "density_g_per_cm3": 10.49, "volume_Å3_per_atom": 11.11, "magnetic_order": "ferromagnetic", "kind_of_order_is_decided_in_this_method": true, "net_moment_μB_per_formula_unit": 15.28, "formation_energy_with_spin_orbit_eV_per_atom": -0.031, "band_gap_with_spin_orbit_eV": 0.0, "states_at_fermi_level_with_spin_orbit_per_eV_per_atom": 0.68, "dimensions_of_bonding": 3, "is_polar": false, "nearest_neighbours_Å": {"Co–Co": 2.42, "Co–Ni": 2.43, "Ni–Ni": 2.43, "Ni–Pt": 2.52}, "neighbours": {"Co1": "6 Ni (2 at 2.47, 2 at 2.48 and 2 at 2.62 Å), 4 Co at 2.49 Å and 2 Pt at 2.57 Å [cuboctahedron]", "Co2": "4 Co (2 at 2.42 and 2 at 2.49 Å), 7 Ni at 2.43 to 2.55 Å and 1 Pt at 2.57 Å [cuboctahedron]", "Ni1": "4 Ni at 2.46 Å and 8 Co (4 at 2.48 and 4 at 2.53 Å) [cuboctahedron]", "Ni2": "4 Ni (2 at 2.43 and 2 at 2.46 Å) and 8 Co (2 at 2.47, 4 at 2.51 and 2 at 2.54 Å) [cuboctahedron]", "Ni3": "2 Ni at 2.43 Å, 8 Co (2 at 2.43, 4 at 2.55 and 2 at 2.62 Å) and 2 Pt at 2.52 Å [cuboctahedron]", "Pt": "4 Ni at 2.52 Å and 8 Co at 2.57 Å [cuboctahedron]"}, "shortest_distances_of_other_pairs_Å": {"Pt–Pt": 3.49}, "lowest_mixture_of_other_formulas": [{"formula": "CoNi", "space_group": "Pmma", "share_of_atoms": 0.667, "formation_energy_eV_per_atom": -0.024, "structure_is_from": "our own calculations"}, {"formula": "Co2NiPt", "space_group": "Cmcm", "share_of_atoms": 0.333, "formation_energy_eV_per_atom": -0.117, "structure_is_from": "our own calculations"}], "energy_above_that_mixture_meV_per_atom": 23}, "run_times": {"relaxation_and_ground_state": ["The learned potential PET-OMat, first guess at the structure, which DFT may not use (12 atoms): 5 s on 4 vCPUs (AMD EPYC).", "r²SCAN single point, 19 runs (12 atoms): from 20 s (288 k-points, light settings) to 1.7 min (288 k-points, spin-polarised, light settings) on 4 vCPUs (Intel Xeon), summing to 14 min.", "r²SCAN single point, 20 runs (spin-polarised): from 11 s (24 atoms, 144 k-points, light settings) to 87 s (24 atoms, 336 k-points) on 16 vCPUs, summing to 12 min.", "r²SCAN relaxation, 6 runs (spin-polarised): from 35 s (24 atoms, 144 k-points, 3 steps) to 1.8 min (24 atoms, 162 k-points, 7 steps) on 16 vCPUs (Intel Xeon), summing to 7.0 min.", "r²SCAN single point, with its SCF unconverged (12 atoms, 288 k-points, spin-polarised, light settings): 4.8 min on 4 vCPUs (Intel Xeon).", "r²SCAN single point (12 atoms, 288 k-points, spin-polarised, light settings): 82 s on 16 vCPUs (AMD EPYC).", "r²SCAN single point with band energies (12 atoms, 675 k-points, bands at 306 k-points, spin-polarised): 82 s on 16 vCPUs (Intel Xeon).", "r²SCAN single point with density of states (12 atoms, 135 k-points, 1,080-point k-mesh for the density of states, spin-polarised): 12 s on 16 vCPUs (AMD EPYC).", "r²SCAN+SOC single point with density of states (12 atoms, 135 k-points, 1,080-point k-mesh for the density of states): 73 s on 16 vCPUs (Intel Xeon).", "Together these used 7.5 vCPU-hours."]}}